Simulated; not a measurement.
{"formula": "NiWO4", "space_group": "P2/c", "property": "the electronic and static permittivities, Born charges and optical vibrations at Γ", "method": {"name": "the dielectric response, starting from the crystal as relaxed in r²SCAN+D4", "program": "our DFT code", "run_in": "r²SCAN+D4, with HSE06's ε∞", "as_run": ["Our DFT code calculated the vibrations at Γ and the Born charges in r²SCAN+D4, from the forces and the Berry phases with atoms moved, for the relaxed crystal, in its magnetic order. Perturbation theory here doesn't take that functional with spin, so the electronic permittivity is HSE06's, on the same structure. In our tests HSE06's electronic permittivity was 5% below the measured one in MnO, and 7 to 25% below PBEsol+U's in four oxides."], "by_quantity": ["birefringence: HSE06, on the structure from r²SCAN+D4, of the electrons alone, at long wavelengths; in size", "electronic permittivity: HSE06, on the structure from r²SCAN+D4", "refractive index: HSE06, on the structure from r²SCAN+D4, of the electrons alone, at long wavelengths"], "in_general": "Perturbation theory gives the electronic permittivity and, except in most magnets, the Born charges. Where it can't take the ground state's functional, another stands in. Harmonic vibrations give the ions' part. Against measurements, r²SCAN's electronic permittivity was typically 5% off (HSE06's 2%), at worst 31% high or 66% low, and the top frequency 3%. Across 120 crystals, r²SCAN's static permittivity was typically 4% off below 20, and 21% above. Our DFT code gives the electrons' response and force constants. A repeat uses VASP. Our own scripts take slopes where runs give only forces or Berry phases, impose symmetry and sum rules, find the modes, and apply Gonze and Lee's formulas."}, "notes": ["Our DFT code calculated the vibrations at Γ and the Born charges in r²SCAN+D4, from the forces and the Berry phases with atoms moved, for the relaxed crystal, in its magnetic order. Perturbation theory here doesn't take that functional with spin, so the electronic permittivity is HSE06's, on the same structure. In our tests HSE06's electronic permittivity was 5% below the measured one in MnO, and 7 to 25% below PBEsol+U's in four oxides."], "values": {"electronic_permittivity": "5.0 (in HSE06, on the structure from r²SCAN+D4)", "static_permittivity": 14.8, "refractive_index": "2.236 (in HSE06, on the structure from r²SCAN+D4)", "birefringence": "0.125 (in HSE06, on the structure from r²SCAN+D4)", "lowest_optical_vibration_at_Γ_in_cm⁻¹": "99 (in r²SCAN+D4)", "highest_vibration_at_Γ_without_the_longitudinal_shift_in_cm⁻¹": "878 (in r²SCAN+D4)", "highest_vibration_at_Γ_with_the_longitudinal_shift_in_cm⁻¹": 901}, "structure": {"cell": {"a": 4.57, "b": 5.647, "c": 4.893, "beta": 89.77}, "sites": [["Ni", "2e", 0, 0.1566, 0.25], ["W", "2f", 0.5, 0.6803, 0.25], ["O", "4g", 0.241, 0.1213, 0.5948], ["O", "4g", 0.2784, 0.3914, 0.0694]], "relaxed_in": "r²SCAN+D4", "starting_structure": "a measured one from the Crystallography Open Database"}, "notes_on_the_results": {"notes": ["Electronic permittivity ε∞, with the ions held: 4.79 along b, and from 4.85 to 5.36 in the plane of a and c, with a mean of 5.00. Well below the gap and above the vibrations, the mean gives a refractive index of 2.236, and the birefringence is 0.125.", "Born charges in e, as means over directions: Ni +2.47 (principal values +2.18, +2.33 and +2.90), W +6.73 (principal values +5.71, +6.43 and +8.04), O1 −2.17 (principal values −4.22, −1.40 and −0.90), O2 −2.43 (principal values −3.90, −2.40 and −0.98).", "Static permittivity, with the ions free and the cell held: 12.1 along b, and from 11.8 to 20.5 in the plane of a and c, with a mean of 14.8. Of the 9.79 that the ions add to the mean, 2.10 comes from the vibration at 262 cm⁻¹ (kinetic energy 64% O, 20% Ni and 17% W), 1.24 from that at 316 cm⁻¹ (67% O and 31% Ni) and 1.21 from that at 553 cm⁻¹ (89% O and 11% W). The lowest vibration that adds 0.1 or more is at 186 cm⁻¹ (48% Ni, 28% O and 24% W), and adds 0.46. The polar vibrations' mean frequency, weighted by what each adds and taken over inverse squares, is 306 cm⁻¹.", "Optical vibrations at Γ, without the longitudinal shift, run from 99 to 878 cm⁻¹, and number 33. The lowest one's kinetic energy is 88% W, and the highest one's 97% O. With the field that a long polar wave brings, the highest frequency in any direction is 901 cm⁻¹, and that vibration's kinetic energy is 89% O and 10% W.", "For comparison, the crystal was relaxed again and calculated wholly in PBEsol, with a U of 6.2 eV on Ni and 6.2 eV on W, without dispersion forces. Its volume there is 1.9% larger. That gives a mean electronic permittivity of 5.44 and a static one of 15.3, with the lowest vibration at 101 cm⁻¹."]}, "run_times": {"this_calculation": ["Our DFT code, r²SCAN+D4 finite-difference Γ-point phonons with their ground state (24 atoms, 75 k-points, spin-polarised): 17 min on 16 vCPUs (AMD EPYC).", "Our DFT code, r²SCAN+D4 single point with Berry-phase polarisation, 19 runs (24 atoms, 120 k-points, spin-polarised): 83 s to 3.9 min each on 16 vCPUs, summing to 44 min.", "Our DFT code, HSE06 single point (24 atoms, 18 k-points, spin-polarised): 1.8 min on 16 vCPUs (AMD EPYC).", "Our DFT code, HSE06 DFPT permittivity and Born charges with their ground state (24 atoms, 18 k-points, spin-polarised): 15 min on 32 vCPUs (Intel Xeon).", "Our DFT code, PBEsol+U single point (24 atoms, 36 k-points, spin-polarised): 16 s on 4 vCPUs (Intel Xeon).", "Our DFT code, PBEsol+U single point (24 atoms, 150 k-points, spin-polarised): 76 s on 16 vCPUs (Intel Xeon).", "Our DFT code, PBEsol+U relaxation (24 atoms, 36 k-points, spin-polarised, 6 steps): 99 s on 16 vCPUs (Intel Xeon).", "Our DFT code, PBEsol+U single point with band energies, 3 runs (24 atoms, 150 k-points, spin-polarised): from 19 s (bands at 10 k-points) to 2.1 min (bands at 93 k-points) on 16 vCPUs (Intel Xeon), summing to 3.3 min.", "Our DFT code, PBEsol+U DFPT Γ-point phonons, permittivity and Born charges with their ground state (24 atoms, 36 k-points, 144-point k-mesh for the field's response in a reduced basis, spin-polarised): 38 min on 16 vCPUs (AMD EPYC).", "Together these used 37 vCPU-hours."]}}